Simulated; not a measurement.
{"formula": "Ca3Pt2Ge2", "space_group": "Pbcm", "property": "plasma frequency and Fermi velocity", "method": {"name": "r²SCAN", "program": "The DFT code and BoltzTraP2 26.3.1", "known_error": "In our tests on 28 metals, its plasma frequencies missed the measured ones by 13% in the median and were mostly too high, most of all in the magnets Fe and FeSn, at 1.7 and 2.6 times the measured."}, "notes": ["BoltzTraP2 interpolated the bands from 8064 irreducible k-points. The sums over the Fermi surface are at 300 K, without spin–orbit coupling. The plasma frequency is Drude's, unscreened. All electrons are taken to have one mean free path λ, which isn't calculated. Correlations that make electrons heavier are left out."], "values": {"plasma_frequency_eV": 2.33, "rms_fermi_velocity_1e5_m_per_s": 3.48, "resistivity_times_mean_free_path_1e-16_ohm_m2": 34.6, "lowest_plasma_frequency_eV": 1.2, "highest_plasma_frequency_eV": 3.4, "resistivity_times_mean_free_path_along_best_axis_1e-16_ohm_m2": 18.8, "resistivity_times_mean_free_path_along_worst_axis_1e-16_ohm_m2": 92.5}, "structure": {"cell": {"a": 5.619, "b": 8.152, "c": 13.397}, "sites": [["Ca", "4d", 0.1407, 0.2466, 0.25], ["Ca", "8e", 0.3646, 0.6144, 0.6038], ["Pt", "8e", 0.1261, 0.5309, 0.0896], ["Ge", "4c", 0.124, 0.25, 0], ["Ge", "4d", 0.3495, 0.5943, 0.25]], "relaxed_in": "r²SCAN", "starting_structure": "a calculated one from the Alexandria database"}, "ground_state": {"method": "r²SCAN", "program": "dft", "energy_above_hull_meV_per_atom": 0, "magnetic_order": "none"}, "notes_on_the_results": {"notes": ["The plasma frequency is 3.40 eV along b, 1.82 along c and 1.20 along a, with a root mean square of 2.33. On their own k-mesh, these sums have 0.38 states per eV and atom at the Fermi level.", "The resistivity times λ is 18.8 × 10⁻¹⁶ Ω m² along b, 44.4 along c and 92.5 along a, with a harmonic mean of 34.6."]}, "run_times": {"this_property": ["r²SCAN single point with band energies, 29 runs (28 atoms, 105 k-points): from 40 s (bands at 32 k-points) to 5.0 min (bands at 320 k-points) on 16 vCPUs, summing to 1.7 h.", "BoltzTraP2, band interpolation and Boltzmann transport, 6 runs (28 atoms, 10 bands): from 2 s (32 irreducible k-points) to 53 s (2,941 irreducible k-points) on 4 vCPUs (Intel Xeon), summing to 69 s.", "BoltzTraP2, band interpolation and Boltzmann transport (28 atoms, 10 bands, 8,064 irreducible k-points): 3.4 min on 32 vCPUs (AMD EPYC).", "Together these used 29 vCPU-hours."]}}